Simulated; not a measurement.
{"formula": "Li3SbO4", "space_group": "P2/c", "property": "infrared spectrum", "method": {"name": "r²SCAN, from the harmonic vibrations at Γ and the Born charges", "program": "dft", "known_error": "In our tests of r²SCAN on 200 measured infrared and Raman lines of 41 crystals, half of the frequencies were within 1.6% and nine in ten within 7%, soft ones worst, but no intensity was compared with a measurement."}, "notes": ["By symmetry, the optical modes are 10Ag + 14Bg, seen in Raman spectra alone; and 9Au + 12Bu, seen in infrared spectra alone.", "Only a few kinds of bond are examined in naming a mode's motion, so it may also stretch others.", "The lines are at their harmonic, transverse frequencies. Stability away from Γ wasn't calculated. Intensities are areas, averaged over directions and for a mole of the formula as it's written. A relative one has the largest as 100, and is null where symmetry forbids the line. Brackets give the direction of the field that is absorbed. Only the main shares of the kinetic energy are given.", "The values leave out spin–orbit coupling.", "The remaining notes are on the crystal's structure and ground state.", "The gap in r²SCAN is typically 20 to 30% too narrow, by our tests."], "caution": "Some of these results are doubtful; see the notes after them.", "values": {"infrared_active_lines": 21, "strongest_line_cm-1": 321, "its_intensity_km_per_mol": 872, "total_intensity_km_per_mol": 4777, "highest_polar_longitudinal_frequency_cm-1": 764, "lines": [{"frequency_cm-1": 135, "symmetry": "Bg", "relative_intensity": null, "raman_active": true, "kinetic_energy": "Sb 71%, O 15%"}, {"frequency_cm-1": 179, "symmetry": "Bu (⊥ b)", "relative_intensity": 17, "raman_active": false, "kinetic_energy": "Li 55%, O 41%"}, {"frequency_cm-1": 207, "symmetry": "Bu (⊥ b)", "relative_intensity": 9, "raman_active": false, "kinetic_energy": "Li 77%", "motion": "stretches Li–O"}, {"frequency_cm-1": 209, "symmetry": "Ag", "relative_intensity": null, "raman_active": true, "kinetic_energy": "Sb 77%"}, {"frequency_cm-1": 216, "symmetry": "Bg", "relative_intensity": null, "raman_active": true, "kinetic_energy": "O 73%"}, {"frequency_cm-1": 236, "symmetry": "Bg", "relative_intensity": null, "raman_active": true, "kinetic_energy": "Li 49%, O 31%, Sb 20%", "motion": "stretches Li–O"}, {"frequency_cm-1": 237, "symmetry": "Au (∥ b)", "relative_intensity": 26, "raman_active": false, "kinetic_energy": "Li 88%"}, {"frequency_cm-1": 244, "symmetry": "Bu (⊥ b)", "relative_intensity": 7, "raman_active": false, "kinetic_energy": "O 55%, Li 42%", "motion": "stretches Li–O"}, {"frequency_cm-1": 253, "symmetry": "Bg", "relative_intensity": null, "raman_active": true, "kinetic_energy": "Li 51%, Sb 45%"}, {"frequency_cm-1": 259, "symmetry": "Ag", "relative_intensity": null, "raman_active": true, "kinetic_energy": "Li 90%"}, {"frequency_cm-1": 278, "symmetry": "Ag", "relative_intensity": null, "raman_active": true, "kinetic_energy": "O 96%"}, {"frequency_cm-1": 283, "symmetry": "Bu (⊥ b)", "relative_intensity": 20, "raman_active": false, "kinetic_energy": "Li 65%, O 26%"}, {"frequency_cm-1": 287, "symmetry": "Bg", "relative_intensity": null, "raman_active": true, "kinetic_energy": "Li 63%, O 22%", "motion": "stretches Li–O"}, {"frequency_cm-1": 291, "symmetry": "Au (∥ b)", "relative_intensity": 0, "raman_active": false, "kinetic_energy": "O 96%"}, {"frequency_cm-1": 306, "symmetry": "Bu (⊥ b)", "relative_intensity": 81, "raman_active": false, "kinetic_energy": "Li 65%, O 34%", "motion": "stretches Li–O"}, {"frequency_cm-1": 307, "symmetry": "Bg", "relative_intensity": null, "raman_active": true, "kinetic_energy": "Li 91%", "motion": "stretches Li–O"}, {"frequency_cm-1": 321, "symmetry": "Au (∥ b)", "relative_intensity": 100, "raman_active": false, "kinetic_energy": "O 68%, Li 21%", "motion": "stretches Li–O"}, {"frequency_cm-1": 326, "symmetry": "Bu (⊥ b)", "relative_intensity": 69, "raman_active": false, "kinetic_energy": "O 62%, Li 22%, Sb 17%"}, {"frequency_cm-1": 327, "symmetry": "Ag", "relative_intensity": null, "raman_active": true, "kinetic_energy": "O 87%", "motion": "stretches Li–O"}, {"frequency_cm-1": 339, "symmetry": "Bg", "relative_intensity": null, "raman_active": true, "kinetic_energy": "O 88%"}, {"frequency_cm-1": 344, "symmetry": "Bu (⊥ b)", "relative_intensity": 13, "raman_active": false, "kinetic_energy": "Li 61%, O 37%", "motion": "stretches Li–O"}, {"frequency_cm-1": 362, "symmetry": "Bg", "relative_intensity": null, "raman_active": true, "kinetic_energy": "O 53%, Li 46%", "motion": "stretches Li–O"}, {"frequency_cm-1": 374, "symmetry": "Ag", "relative_intensity": null, "raman_active": true, "kinetic_energy": "Li 69%, O 31%"}, {"frequency_cm-1": 383, "symmetry": "Au (∥ b)", "relative_intensity": 0, "raman_active": false, "kinetic_energy": "Li 87%", "motion": "stretches Li–O"}, {"frequency_cm-1": 406, "symmetry": "Au (∥ b)", "relative_intensity": 0, "raman_active": false, "kinetic_energy": "O 55%, Li 41%"}, {"frequency_cm-1": 410, "symmetry": "Bu (⊥ b)", "relative_intensity": 3, "raman_active": false, "kinetic_energy": "Li 91%", "motion": "stretches Li–O"}, {"frequency_cm-1": 416, "symmetry": "Bg", "relative_intensity": null, "raman_active": true, "kinetic_energy": "Li 86%", "motion": "stretches Li–O"}, {"frequency_cm-1": 424, "symmetry": "Ag", "relative_intensity": null, "raman_active": true, "kinetic_energy": "Li 64%, O 34%", "motion": "stretches Li–O"}, {"frequency_cm-1": 446, "symmetry": "Bu (⊥ b)", "relative_intensity": 51, "raman_active": false, "kinetic_energy": "O 52%, Li 43%"}, {"frequency_cm-1": 448, "symmetry": "Ag", "relative_intensity": null, "raman_active": true, "kinetic_energy": "O 64%, Li 33%"}, {"frequency_cm-1": 449, "symmetry": "Au (∥ b)", "relative_intensity": 10, "raman_active": false, "kinetic_energy": "O 83%, Li 16%"}, {"frequency_cm-1": 453, "symmetry": "Bg", "relative_intensity": null, "raman_active": true, "kinetic_energy": "Li 87%", "motion": "stretches Li–O"}, {"frequency_cm-1": 487, "symmetry": "Bu (⊥ b)", "relative_intensity": 30, "raman_active": false, "kinetic_energy": "O 80%, Li 19%", "motion": "stretches Sb–O"}, {"frequency_cm-1": 498, "symmetry": "Bg", "relative_intensity": null, "raman_active": true, "kinetic_energy": "O 93%", "motion": "stretches Sb–O"}, {"frequency_cm-1": 513, "symmetry": "Bg", "relative_intensity": null, "raman_active": true, "kinetic_energy": "Li 76%, O 18%", "motion": "stretches Li–O"}, {"frequency_cm-1": 524, "symmetry": "Ag", "relative_intensity": null, "raman_active": true, "kinetic_energy": "O 89%", "motion": "stretches Sb–O"}, {"frequency_cm-1": 560, "symmetry": "Au (∥ b)", "relative_intensity": 2, "raman_active": false, "kinetic_energy": "O 76%, Li 21%"}, {"frequency_cm-1": 570, "symmetry": "Bu (⊥ b)", "relative_intensity": 26, "raman_active": false, "kinetic_energy": "O 56%, Li 31%", "motion": "stretches Sb–O and Li–O"}, {"frequency_cm-1": 601, "symmetry": "Au (∥ b)", "relative_intensity": 32, "raman_active": false, "kinetic_energy": "O 78%", "motion": "stretches Sb–O"}, {"frequency_cm-1": 602, "symmetry": "Ag", "relative_intensity": null, "raman_active": true, "kinetic_energy": "O 96%", "motion": "stretches Sb–O"}, {"frequency_cm-1": 629, "symmetry": "Bg", "relative_intensity": null, "raman_active": true, "kinetic_energy": "O 96%", "motion": "stretches Sb–O"}, {"frequency_cm-1": 651, "symmetry": "Bu (⊥ b)", "relative_intensity": 37, "raman_active": false, "kinetic_energy": "O 77%", "motion": "stretches Sb–O"}, {"frequency_cm-1": 664, "symmetry": "Bg", "relative_intensity": null, "raman_active": true, "kinetic_energy": "O 81%", "motion": "stretches Sb–O"}, {"frequency_cm-1": 691, "symmetry": "Au (∥ b)", "relative_intensity": 13, "raman_active": false, "kinetic_energy": "O 97%", "motion": "stretches Sb–O"}, {"frequency_cm-1": 722, "symmetry": "Ag", "relative_intensity": null, "raman_active": true, "kinetic_energy": "O 89%", "motion": "stretches Sb–O"}]}, "structure": {"cell": {"a": 5.113, "b": 6.079, "c": 5.113, "beta": 108.54}, "sites": [["Li", "2e", 0, 0.0709, 0.25], ["Li", "2e", 0, 0.6469, 0.25], ["Li", "2f", 0.5, 0.8891, 0.25], ["Sb", "2f", 0.5, 0.3555, 0.25], ["O", "4g", 0.255, 0.1386, 0.0227], ["O", "4g", 0.2762, 0.3977, 0.5061]], "relaxed_in": "r²SCAN", "starting_structure": "a measured one from the Crystallography Open Database"}, "ground_state": {"method": "r²SCAN", "program": "dft", "energy_above_hull_meV_per_atom": 0, "magnetic_order": "none"}, "notes_on_the_results": {"notes": ["The second strongest line, at 306 cm⁻¹, is 81% as strong as the strongest, so a small error could make them change places.", "The Born charges, as means over directions and each element's atoms, are 1.12 for Li, 4.15 for Sb and −1.88 for O. A line's dipole needn't follow from the mean Born charges, since their principal values run from 0.72 to 1.39 for Li, from 3.33 to 4.94 for Sb and from −2.56 to −1.44 for O."]}, "run_times": {"this_property": ["r²SCAN DFPT Γ-point phonons, permittivity and Born charges with their ground state (16 atoms, 60 k-points, further k-points of its own for the field's response): 26 s on 16 vCPUs (AMD EPYC)."]}}